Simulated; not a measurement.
{"formula": "La3Pt2B2N3", "space_group": "I4/mmm", "property": "optical response and colour of a metal", "method": {"name": "r²SCAN", "program": "dft", "known_error": "In our tests on 21 metals, its reflectance near 633 nm missed the measured one by 4 percentage points in the median, but by 19 to 28 in copper, TiN and AuAl₂, and in an earlier test by 38 in VN."}, "notes": ["The spectrum is that of independent particles, without local fields or spin–orbit coupling. The free electrons' damping isn't calculated, but taken as 0.1 eV. The transitions between bands are smeared by 0.1 eV, and their lifetimes, which would smooth peaks and dips, are left out.", "A reflectance is a flat surface's at normal incidence, and the colour is that of its mirror reflection in daylight. They and ε are means over polarisations. The film is free-standing and has that mean ε, and the sunlight is AM1.5G. The sphere is far smaller than the wavelength, and a value for a range is a mean over photon energy. The dip is the lowest clear local minimum from 390 to 750 nm, and its place is only rough.", "r²SCAN misplaces the f levels of La, so the transitions from or to them are unreliable.", "The lowest plasmon is taken as the first energy at which ε₁ rises through zero with an ε₂ under 2, or under 5 if that zero is sharp. The strongest peak of energy loss can lie far higher. Over 8 eV ε₁ often grazes zero, so the plasmon can be many eV wide, and another zero could have counted. Its energy hasn't been tested against measurement."], "values": {"unscreened_plasma_energy_of_free_electrons_eV": 3.68, "least_unscreened_plasma_energy_over_polarisations_eV": 2.79, "polarisation_of_plasmon_and_onset": "across c", "lowest_plasmon_eV": 11.72, "interband_onset_eV": null, "reflectance_percent": {"450 nm": 28, "550 nm": 26, "633 nm": 26, "650 nm": 26}, "permittivity_at_633_nm": {"ε1": 3.7, "ε2": 5.2}, "dip_in_reflectance": {"wavelength_nm": 560, "reflectance_percent": 26}, "interband_ε2": {"0.5 eV": 20, "0.75 eV": 22, "1 eV": 15, "1.25 eV": 8.3, "1.5 eV": 5.8, "2 eV": 5.1, "3 eV": 6.1, "5 eV": 6.2}, "colour_CIELAB": {"L*": 58, "a*": 1, "b*": -3, "C*": 3}, "sunlight_absorbed_by_an_opaque_piece_percent": 60, "daylight_through_a_10_nm_film_percent": 57, "width_of_hyperbolic_range_eV": 0.0, "absorption_of_a_small_sphere_in_water_um2_per_um3": {"400 to 700 nm": 15, "700 to 1350 nm": 15}, "mean_interband_ε2_from_800_to_2500_nm": 14}, "structure": {"cell": {"a": 3.821, "c": 20.968}, "sites": [["La", "2a", 0, 0, 0], ["La", "4e", 0, 0, 0.3766], ["Pt", "4d", 0, 0.5, 0.25], ["B", "4e", 0, 0, 0.1891], ["N", "2b", 0, 0, 0.5], ["N", "4e", 0, 0, 0.1206]], "relaxed_in": "r²SCAN", "starting_structure": "a guess, made by putting other elements into a known structure and scaling its cell"}, "ground_state": {"method": "r²SCAN", "program": "dft", "energy_above_hull_meV_per_atom": 94, "magnetic_order": "none"}, "notes_on_the_results": {"notes": ["The free electrons' plasma energy is 3.68 eV (4.1 across c and 2.8 along c). The plasmon is given for light polarised across c, where the crystal conducts best. That polarisation's ε₁ first rises through zero at 1.58 eV, but with an ε₂ of 6.2 that is too damped to count as a plasmon. The lowest zero that is sharp, or has little loss, is the plasmon at 11.72 eV.", "Up to 8 eV, the mean ε₂ of the transitions between bands has local peaks of 23 at 0.7 eV and 7.5 at 4.5 eV. For light polarised across c, the ε₂ of the transitions between bands is already over 1 at 0.3 eV, the lowest energy that is looked at, so no onset is given. A clear window, in which it stays under 1 just above the plasmon, is looked for only where the plasmon lies under 5 eV.", "Between 0.5 and 5 eV, a small sphere of it in water absorbs with its most prominent peak at 1.42 eV, where its cross-section for each volume is 22 μm² per μm³ and ε is −2.4 + 6.3i for the polarisation that absorbs most. By 5 eV that cross-section has risen further, to 39. The sphere's plasmon needs ε₁ near −3.5 and a small ε₂.", "From 1.44 eV to 1.58 eV, ε₁ is negative for one polarisation and positive for another, and that is the widest of several such stretches. But to count as hyperbolic it has to be larger in size than ε₂ in both, and no such range is 0.05 eV wide. Within that stretch it comes nearest at 1.50 eV, where ε is −1.0 + 6.2i across c and 1.1 + 6.3i along c."]}, "run_times": {"this_property": ["r²SCAN single point with independent-particle optics (10 atoms, 512 k-points, 140 bands, k·p interpolation between the k-points): 93 s on 4 vCPUs (AMD EPYC)."]}}